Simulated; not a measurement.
{"material": "amorphous Hf₈₆La₁₄ oxynitride with 6% N", "family": "amorphous high-κ oxides", "design": {"base": "Hf", "second": "La", "second_percent": 14, "third": null, "third_percent": 0, "fourth": null, "fourth_percent": 0, "nitrogen": 6}, "nominal_atomic_percent": {"Hf": 29.93, "La": 4.87, "N": 3.91, "O": 61.29}, "method": "One cell of this glass, which learned potentials quenched from the melt and DFT then relaxed. One cell's values scatter about the glass's. Springs kept the hot anions from pairing. So fast a quench leaves more disorder than a real glass has, and the composition may really crystallise or unmix. VASP then calculated the cells in r²SCAN+rVV10 at one k-point, without spin. A cell counts as relaxed if no force is over 0.15 eV/Å. A learned potential proposes how the ions follow a strain or a field, and directions in which it slides are pinned. That can leave one cell's modulus a fifth too high. The moduli are Voigt's averages, an upper bound. Neighbours are counted within 1.32 times the cation's usual distance to its three nearest anions, and their means are over the cations. The mean bond length averages each kind of bond's median. The formation energy is from the elements' crystals and molecules, whose runs had their own cutoff and k-meshes, with no correction. The electrons' responses are plain r²SCAN's. The spectrum is of independent electrons on a finer mesh, with the empty bands raised by HSE06's shift. Tauc's line is fitted where α is 30,000 to 200,000 per cm, and no gap is given where it ends well below the cells' lowest transitions. The index is at 633 nm, from ε∞ in a finite field, with that spectrum's dispersion.", "check_against_measurements": {"summary": "Against measurements on dense films and bulk glasses of oxides and oxynitrides, this method's mean error, and its root-mean-square error in a change, were: density 1% low and 5% (45 cases); Young's modulus 18% low and 21% (29 cases); index 1% high and 3% (34 cases); dielectric constant κ 3% low and 37% (76 cases); Tauc gap 13% low and 23% (31 cases, and 1 with no value). Over amorphous materials of all sorts, they were 1% high and 2% for 50 bond lengths, and 1% high and 13% for 53 coordination numbers. No formation energy or thermal conductivity was compared.", "properties": {"density": {"bar": "met", "least_change_taken_as_resolved": "12%"}, "Young's modulus": {"bar": "missed, with an error in a change of 21% (23% among films), against a bar of 11% and 64% for predicting no change", "least_change_taken_as_resolved": "26%"}, "refractive index": {"bar": "missed, with an error in a change of 4.1% among films, against a bar of 3.5% and 19% for predicting no change", "least_change_taken_as_resolved": "7%"}, "dielectric constant κ": {"bar": "missed, with an error in a change of 37% (45% among films), against a bar of 15% and 90% for predicting no change", "least_change_taken_as_resolved": "57%"}, "Tauc gap": {"bar": "missed, with an error in a change of 23%, against a bar of 9% and 39% for predicting no change", "least_change_taken_as_resolved": "26%"}, "mean bond length": {"bar": "missed, with an error in a change of 2.7% among films, against a bar of 2% and 22% for predicting no change", "least_change_taken_as_resolved": "4%"}, "mean coordination number": {"bar": "missed, with an error in a change of 13% (15% among films), against a bar of 10% and 69% for predicting no change", "least_change_taken_as_resolved": "17%"}}}, "atoms_in_the_cell": {"Hf": 30, "La": 4, "N": 4, "O": 60}, "density_g_per_cm3": 9.208, "youngs_modulus_gpa": 148.503, "mean_coordination": 6.294, "mean_bond_length_angstrom": 2.154, "formation_energy_ev_per_atom": -3.623, "bulk_modulus_gpa": 134.187, "shear_modulus_gpa": 56.441, "failures": [], "structure_from_the_learned_potential": {"cubic_cell_side_angstrom": 10.799, "positions_angstrom": {"Hf": [[0.131, 4.24, 3.278], [5.911, 8.757, 2.138], [9.003, 9.423, 1.968], [8.484, 9.389, 5.315], [3.813, 8.087, 10.223], [9.809, 2.628, 10.213], [10.19, 0.813, 7.322], [7.634, 10.665, 9.958], [5.448, 0.391, 4.78], [0.14, 0.1, 3.961], [7.913, 2.476, 5.473], [2.243, 3.23, 8.754], [4.445, 6.779, 4.486], [9.872, 6.373, 0.501], [1.35, 1.956, 1.519], [4.257, 0.709, 10.757], [5.361, 8.658, 7.15], [6.619, 5.79, 1.4], [6.433, 3.109, 10.295], [2.58, 5.257, 1.034], [8.225, 2.269, 2.378], [0.447, 9.862, 10.188], [2.153, 2.312, 5.22], [0.867, 7.526, 3.334], [4.818, 1.475, 7.836], [2.768, 9.747, 2.217], [6.966, 7.166, 9.531], [1.478, 5.776, 6.201], [8.979, 4.514, 7.849], [9.91, 7.57, 7.673]], "La": [[5.256, 5.068, 7.206], [4.733, 3.218, 2.884], [7.989, 6.036, 4.451], [2.232, 9.585, 6.707]], "N": [[5.974, 6.857, 3.065], [8.262, 6.373, 8.28], [6.762, 1.676, 3.755], [5.92, 0.92, 9.485]], "O": [[0.822, 10.507, 8.377], [8.038, 1.821, 0.371], [9.538, 9.597, 7.121], [8.689, 5.646, 2.051], [10.512, 8.041, 1.63], [7.135, 9.969, 1.062], [4.659, 9.752, 3.451], [2.326, 6.516, 4.466], [2.146, 3.724, 2.564], [4.534, 4.864, 4.93], [9.216, 0.58, 5.343], [5.155, 7.072, 8.558], [10.537, 5.538, 7.168], [6.603, 9.783, 5.834], [8.082, 3.249, 9.099], [9.01, 3.457, 3.916], [0.749, 2.007, 3.564], [2.647, 7.725, 2.203], [2.699, 6.485, 10.304], [9.976, 4.717, 10.072], [1.017, 0.753, 5.817], [6.181, 1.852, 6.368], [4.425, 10.674, 6.571], [1.141, 4.021, 5.147], [6.871, 3.759, 1.718], [8.812, 7.542, 5.86], [0.949, 7.674, 6.729], [9.386, 9.987, 0.08], [4.463, 5.118, 1.586], [7.585, 8.963, 3.395], [3.883, 9.236, 8.599], [2.237, 9.397, 0.101], [7.559, 4.37, 6.237], [10.067, 9.031, 3.917], [10.546, 7.895, 9.608], [5.535, 7.484, 0.437], [4.476, 9.659, 0.86], [9.084, 0.894, 8.954], [9.268, 0.495, 2.682], [3.075, 2.425, 6.971], [10.549, 6.031, 4.223], [0.904, 10.669, 2.045], [3.8, 1.585, 4.397], [3.815, 8.029, 6.03], [8.053, 7.36, 0.459], [6.97, 9.095, 8.809], [9.415, 2.655, 6.754], [0.451, 1.21, 10.688], [0.38, 2.69, 8.505], [2.132, 3.561, 10.769], [2.621, 4.947, 7.622], [0.682, 5.72, 1.818], [3.128, 1.012, 1.693], [10.232, 3.044, 1.531], [1.752, 9.461, 4.081], [5.033, 3.35, 8.73], [3.168, 1.39, 9.257], [6.002, 6.979, 5.909], [4.993, 2.355, 0.709], [6.481, 5.175, 10.241]]}}, "structure_relaxed_by_dft": {"cubic_cell_side_angstrom": 10.769, "positions_angstrom": {"Hf": [[0.104, 4.233, 3.273], [5.898, 8.725, 2.139], [8.971, 9.388, 1.953], [8.463, 9.379, 5.3], [3.806, 8.043, 10.199], [9.78, 2.61, 10.185], [10.185, 0.831, 7.301], [7.616, 10.642, 9.926], [5.432, 0.383, 4.767], [0.139, 0.107, 3.939], [7.896, 2.464, 5.462], [2.258, 3.236, 8.744], [4.43, 6.752, 4.475], [9.86, 6.366, 0.483], [1.357, 1.97, 1.506], [4.24, 0.67, 10.706], [5.349, 8.646, 7.144], [6.607, 5.757, 1.394], [6.397, 3.094, 10.266], [2.571, 5.278, 1.065], [8.203, 2.26, 2.361], [0.451, 9.849, 10.175], [2.143, 2.33, 5.194], [0.85, 7.502, 3.326], [4.789, 1.475, 7.798], [2.758, 9.708, 2.206], [6.95, 7.151, 9.517], [1.479, 5.776, 6.187], [8.973, 4.502, 7.843], [9.884, 7.562, 7.647]], "La": [[5.248, 5.059, 7.197], [4.708, 3.185, 2.858], [7.957, 6.021, 4.463], [2.228, 9.564, 6.69]], "N": [[5.969, 6.822, 3.057], [8.247, 6.365, 8.259], [6.747, 1.656, 3.737], [5.894, 0.92, 9.445]], "O": [[0.834, 10.478, 8.365], [8.006, 1.794, 0.362], [9.528, 9.59, 7.095], [8.686, 5.606, 2.035], [10.504, 8.034, 1.607], [7.109, 9.94, 1.052], [4.64, 9.704, 3.447], [2.316, 6.49, 4.43], [2.146, 3.727, 2.572], [4.526, 4.83, 4.902], [9.187, 0.601, 5.324], [5.133, 7.063, 8.552], [10.531, 5.54, 7.18], [6.58, 9.746, 5.822], [8.052, 3.241, 9.082], [8.978, 3.449, 3.916], [0.744, 2.015, 3.55], [2.653, 7.666, 2.159], [2.672, 6.449, 10.257], [9.962, 4.692, 10.026], [1.024, 0.763, 5.795], [6.163, 1.83, 6.348], [4.412, 10.62, 6.559], [1.124, 4.031, 5.138], [6.851, 3.733, 1.702], [8.782, 7.537, 5.856], [0.934, 7.677, 6.668], [9.354, 9.961, 0.076], [4.46, 5.1, 1.564], [7.551, 8.953, 3.399], [3.877, 9.238, 8.601], [2.243, 9.372, 0.099], [7.522, 4.355, 6.232], [10.035, 9.002, 3.9], [10.518, 7.875, 9.59], [5.522, 7.45, 0.442], [4.466, 9.608, 0.861], [9.059, 0.898, 8.92], [9.24, 0.491, 2.669], [3.064, 2.423, 6.945], [10.504, 6.031, 4.227], [0.895, 10.646, 2.03], [3.786, 1.56, 4.385], [3.782, 7.958, 6.056], [8.039, 7.355, 0.48], [6.954, 9.072, 8.767], [9.404, 2.668, 6.738], [0.451, 1.2, 10.656], [0.392, 2.673, 8.485], [2.113, 3.564, 10.761], [2.626, 4.94, 7.596], [0.66, 5.709, 1.822], [3.118, 0.993, 1.681], [10.202, 3.032, 1.523], [1.748, 9.423, 4.057], [4.978, 3.35, 8.72], [3.143, 1.393, 9.234], [5.985, 6.964, 5.884], [4.973, 2.319, 0.702], [6.465, 5.164, 10.196]]}}, "run_times": ["melt and quench on the learned potential PET-MAD-S 1.6 (with VASP's single points, to correct its pressure), 6 runs (98 to 103 atoms): 3,872 to 12,545 s each on 4 vCPUs (AMD EPYC, Intel Xeon).", "r²SCAN+rVV10 relaxation in VASP, 6 runs (98 to 103 atoms): 424 to 1,937 s each on 16 vCPUs (AMD EPYC, Intel Xeon).", "r²SCAN response to a field in VASP, 4 runs (98 to 103 atoms): 2,346 to 3,292 s each on 16 vCPUs (AMD EPYC).", "r²SCAN+rVV10 force constants in VASP, 4 runs (98 to 103 atoms): 774 to 2,117 s each on 16 vCPUs (AMD EPYC, Intel Xeon).", "r²SCAN+rVV10 elastic constants in VASP, 6 runs (98 to 103 atoms): 1,191 to 3,426 s each on 16 vCPUs (AMD EPYC, Intel Xeon).", "HSE06 levels in VASP, 4 runs (98 to 103 atoms): 284 to 720 s each on 16 vCPUs (AMD EPYC, Intel Xeon).", "r²SCAN optical spectrum in VASP, 4 runs (98 to 103 atoms): 681 to 1,472 s each on 16 vCPUs (AMD EPYC, Intel Xeon)."]}